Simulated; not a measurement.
{"step": "BN* → B* + N*", "face": "CoSi₂(111)", "about": "Part of a survey of atoms and small clusters of C, B, Si and P, some with N or O, which a precursor or co-reactant might leave in the thermal atomic layer deposition of CoSi2 on itself. The slab was cut from the crystal at rev-vdW-DF2's lattice (a = 5.349 Å), and is 10.7 Å thick, with its lowest 50% of atoms held and Si outermost. In rev-vdW-DF2 it had the lowest surface energy of 18 endings of 9 low-index faces that aren't polar, each in its smallest cell, at chemical potentials midway between those of the film's equilibria with its two neighbouring solids. In rev-vdW-DF2's tests of this slab with Cl, CO and an adatom, a finer k-mesh than the energies' moved an energy of adsorption by up to 0.02 eV (1.6%), a wider cell (where the site was the same) by 0.01 eV (1.2%), and more held layers by 0.09 eV (7.5%), where the percentages are of those energies' mean size.", "method": "Plane-wave PAW DFT in our DFT code. rev-vdW-DF2 made the structures and vibrations, from starts that learned potentials proposed, and r²SCAN+rVV10, optB88-vdW and RPBE are single points on those structures. optB88-vdW is close kin to rev-vdW-DF2, so their agreement shows little, and RPBE has no dispersion, so it binds large fragments too weakly. A star marks what is adsorbed. Each fragment is alone in its cell on a clean face, where a film that grows is crowded and rough. Energies are electronic, with no zero-point energy unless they say so. The slab is Co36Si72, with its lowest 54 atoms held, in a cell of 1.12 nm² by 25 Å, with a dipole correction. Its k-mesh is 2×2 shifted for structures and 3×3 shifted for energies, which are extrapolated from a Gaussian smearing of 0.2 eV. Each energy had a search for lower electronic states. rev-vdW-DF2's also tested for a magnet, and the other methods have spin only where it found one. Wavenumbers are with the slab held still, so by the reduced mass the stretch of a bond to one of its atoms is too low, by up to about half where that atom is much the lighter. Reactants and products are each at their lowest found, and apart, from runs that aren't among those timed here. Atoms count as bonded within 1.22 times the sum of their covalent radii plus 0.1 Å, and hollows of different stacking aren't told apart.", "search": "The learned potential PET-MAD began 18 scans and 40 guesses with the bonds half made, and refined the lowest, which it also tried at 24 other places. Another learned potential climbed from 32 copies of the lowest tops. DFT tried 1 of the lowest paths, and a lower one may exist. Moves between sites and conformers are taken to be faster than the step. One calculator jumped between all these structures, which is the likely cause of any warning on its trajectory's energy.", "known_errors": ["Against 15 barriers of small molecules on Ru, Rh, Ir and NiAl, derived from measurements (three are those of functionals that match molecular beams, one of them RPBE), the mean absolute error was 0.41 eV (46% of the mean size) in rev-vdW-DF2, 0.50 (55%) in r²SCAN+rVV10, 0.35 (39%) in optB88-vdW and 0.16 (18%) in RPBE. On average rev-vdW-DF2 put the 7 from the gas 0.56 eV (77%) too low, the 5 splittings on the surface 0.29 eV (31%) too low and the 3 recombinations 0.28 eV (22%) too high. In rev-vdW-DF2, 29 differences between them of over 0.2 eV (0.87 on average) were 58% off, and 86% had the right sign. So rev-vdW-DF2 missed our pass mark (0.2 eV and 25%, with differences under 50% off and 85% right in sign). RPBE met it. Trends between faces are barely tested. No measured case had a halogen, a precursor or a large ligand, or was on Mo or a silicide.", "No measured case had B, Si, P, a bare cluster or a C–C scission, and the error in an energy of formation grows with each atom.", "A random 162 steps were searched again on PET-MAD alone, about three times as hard and from another seed. In rev-vdW-DF2 its top was over 0.1 eV lower (about 14% of a typical barrier) in 24, and that much higher in 11. Only 10 of the lower ones were converged saddles that lead to the products, and those were at most 0.5 eV lower.", "As a test of the program alone, VASP made r²SCAN+rVV10 single points on the same structures for 1099 steps of smaller fragments without spin. Its barriers differed from our DFT code's by a mean 0.004 eV (0.6% of their mean size), and by at most 0.03."], "outcome": "The top is a saddle that was converged on DFT's forces, with a negative curvature along its mode. DFT relaxations from its two sides gave the structures before and after it. Those could stop at 0.05 eV/Å, so either may be a shelf and no true minimum.", "top_above_the_reactants_eV": {"rev-vdW-DF2": 1.89, "r²SCAN+rVV10": 2.12, "optB88-vdW": 1.95, "RPBE": 1.73, "range": "0.39 eV, 20% of their mean size (0.23 eV without RPBE)"}, "reaction_energy_eV": {"rev-vdW-DF2": 1.51, "r²SCAN+rVV10": 1.42, "optB88-vdW": 1.65, "RPBE": 1.5, "range": "0.23 eV, 15% of their mean size (0.23 eV without RPBE)", "signs": "agree"}, "rates": {"about": "By transition-state theory, at kT/h over the highest in free energy of the top and the two sides, with no tunnelling, diffusion or count of equivalent paths. Where two fragments meet, a constant is per site, and is to be multiplied by both coverages. The adsorbate's atoms vibrate harmonically on a rigid slab, with imaginary modes and those under 50 cm⁻¹ raised to that, which understates the entropy of what is loosely bound.", "°C": [200, 300, 400], "forward": {"rev-vdW-DF2_zero_point_change_to_the_top_eV": -0.05, "rev-vdW-DF2_prefactor_over_the_top_at_300_°C_per_s": "3.6e+12", "log10_rate_constant_per_s": {"rev-vdW-DF2": [-7.1, -3.7, -1.2], "r²SCAN+rVV10": [-9.5, -5.6, -2.9], "optB88-vdW": [-7.7, -4.1, -1.6], "RPBE": [-5.4, -2.3, 0.0], "range": [4.1, 3.3, 2.9], "range_without_RPBE": [2.4, 1.9, 1.7]}}, "backward": {"rev-vdW-DF2_zero_point_change_to_the_top_eV": -0.01, "rev-vdW-DF2_prefactor_over_the_top_at_300_°C_per_s": "3.6e+12", "log10_rate_constant_per_s": {"rev-vdW-DF2": [8.5, 9.2, 9.7], "r²SCAN+rVV10": [5.2, 6.5, 7.4], "optB88-vdW": [9.4, 10.0, 10.3], "RPBE": [10.2, 10.6, 10.9], "range": [5.0, 4.1, 3.5], "range_without_RPBE": [4.2, 3.5, 2.9]}}}, "in_rev-vdW-DF2": {"apart": {"BN*": "B to 1 Co and 1 Si; N to 1 Co and 1 Si", "B*": "B to 3 Co and 4 Si", "N*": "N to 2 Co and 2 Si"}, "along_the_path": {"before": {"eV_against_the_top_on_the_structures_mesh": -1.3, "parting_B1–N2_Å": 1.51, "bonded": "B to 2 Co and 4 Si; N to 1 Co and 2 Si"}, "top": {"eV_against_the_top_on_the_structures_mesh": 0.0, "parting_B1–N2_Å": 2.68, "bonded": "B to 2 Co and 4 Si; N to 1 Co and 2 Si"}, "after": {"eV_against_the_top_on_the_structures_mesh": -0.22, "parting_B1–N2_Å": 2.88, "bonded": "B to 2 Co and 4 Si; N to 1 Co and 3 Si"}}, "at_the_top": {"bonds_to_the_slab_Å": {"B1–Si(s)": [1.95, 2.07, 2.39, 2.39], "B1–Co(s)": [1.97, 1.97], "N2–Si(s)": [1.83, 1.83], "N2–Co(s)": [2.0]}, "bader_charge_e": -2.79, "bader_charges_e": {"B1": -1.03, "N2": -1.75}, "work_function_eV": {"clean": 5.15, "with_it": 5.04}, "d_band_centre_of_the_bonded_atoms_when_clean_eV": -1.26, "largest_move_of_a_slab_atom_Å": 0.49, "wavenumbers_cm-1": "238 457 485 522 550 593", "structure_Å": "B1 0.00 0.00 0.29; N2 2.27 -1.31 0.85; Si(s) 0.63 -0.36 -1.65; Co(s) -1.26 -1.29 -0.51; Co(s) 0.50 1.74 -0.51; Si(s) 2.35 0.43 0.29; Si(s) 0.80 -2.25 0.30; Si(s) -1.69 0.98 0.25; Co(s) 2.54 -1.48 -1.12"}}, "doubts": ["Some of these results are doubtful; see the notes after them."], "notes_on_the_results": {"doubts": ["N* moves an atom of the slab by 0.81 Å, so it doesn't simply lie on the face as that was cut.", "On a rigid slab the saddle has no imaginary mode, so its lowest one is left out of the rates."]}, "run_times": ["a search for a fragment's poses with the learned potential PET-MAD (110 atoms): 197 s on 16 vCPUs (Intel Xeon).", "a search for a step's saddles with the learned potential PET-MAD (110 atoms): 1,162 s on 16 vCPUs (Intel Xeon).", "rev-vdW-DF2 search for a saddle and its ends in our DFT code, with the learned potential PET-MAD choosing the steps (110 atoms): 339 s on 16 vCPUs (AMD EPYC).", "rev-vdW-DF2 relaxation of a slab in our DFT code (108 atoms): 32 s on 16 vCPUs (AMD EPYC).", "rev-vdW-DF2 single point on a slab in our DFT code, with a search for lower electronic states, 3 runs (108 to 110 atoms): 21 to 331 s each on 16 vCPUs (AMD EPYC).", "r²SCAN+rVV10 single point on a slab in our DFT code, with a search for lower electronic states, 2 runs (108 to 110 atoms): 135 to 603 s each on 16 vCPUs (AMD EPYC, Intel Xeon).", "optB88-vdW single point on a slab in our DFT code, with a search for lower electronic states, 2 runs (108 to 110 atoms): 38 to 71 s each on 16 vCPUs (AMD EPYC, Intel Xeon).", "RPBE single point on a slab in our DFT code, with a search for lower electronic states, 2 runs (108 to 110 atoms): 31 to 112 s each on 16 vCPUs (AMD EPYC, Intel Xeon).", "searches for saddles and their ends with a learned potential, and not DFT (110 atoms): 28 s on one shared H100.", "rev-vdW-DF2 force constants of an adsorbate by finite differences in our DFT code (110 atoms): 395 s on 16 vCPUs (Intel Xeon)."]}